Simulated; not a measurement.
{"formula": "GaAm2SbO7", "space_group": "Imma", "property": "effective masses", "method": {"name": "r²SCAN without spin–orbit coupling or phonons, as the bare bands' conductivity masses, averaged over each edge's carriers at 300 K", "program": "The DFT code and BoltzTraP2 26.3.1"}, "notes": ["A carrier's mass is the harmonic mean over directions.", "The distance to the next band is the least at one k-point, among the states within 0.1 eV of the edge.", "A density-of-states mass is that of one band with both spins which would hold as many carriers.", "The moments are held in their order, which a real crystal may have lost at 300 K. Another order, even of nearly the same energy, can halve or double a heavy mass.", "In reality an actinide's 5f bands are much changed by spin–orbit coupling and by correlation, which are left out, so the figures for any edge that is made of them are only a rough guide.", "Coordinates of k are in the reciprocal axes of the conventional cell.", "The remaining notes are on the crystal's structure and ground state.", "Nearly all the compounds of Am from which the hull is built are copies of like elements' compounds, so a missing competing phase is likelier than usual.", "A partly filled 5f shell has several states in r²SCAN, and a calculation can end in one that is up to 0.1 eV per atom above the lowest, with another gap and another ranking of the magnetic orders. In our tests against measurement, r²SCAN bound trivalent americium too weakly, by about 0.8 eV for each Am atom, and tetravalent by 0.4. So it can make americium divalent where it really isn't.", "The ground state's moments on americium are the spins alone, without the orbital moments that spin–orbit coupling brings. In trivalent americium, the usual kind, the orbital moment cancels the spin, so americium may really have no moment.", "r²SCAN puts the filled 5f levels of americium too high and the empty ones too low, so the real gap may be much wider than r²SCAN's, as it was by 1.5 to 2 eV in our tests of three dioxides.", "The ground state's two gaps alone don't show whether spin–orbit coupling has inverted the bands.", "r²SCAN can choose the wrong magnetic order, or give one to a crystal that really has none."], "caution": "Some of these results are doubtful; see the notes after them.", "structure": {"cell": {"a": 7.273, "b": 7.407, "c": 10.357}, "sites": [["Ga", "4c", 0.25, 0.25, 0.25], ["Am", "4a", 0, 0, 0], ["Am", "4d", 0.25, 0.25, 0.75], ["Sb", "4b", 0, 0, 0.5], ["O", "4e", 0, 0.25, 0.169], ["O", "4e", 0, 0.25, 0.5765], ["O", "4e", 0, 0.25, 0.8739], ["O", "16j", 0.201, 0.0435, 0.3751]], "relaxed_in": "r²SCAN", "starting_structure": "a guess, made by putting other elements into another crystal's structure, with its cell estimated from like compounds, by learned potentials and a fit to DFT's volumes"}, "values": {"electron_mass_mₑ": 3.8, "electron_masses_by_direction_mₑ": {"along b": 3.0, "along a": 3.8, "along c": 5.3}, "electron_density_of_states_mass_mₑ": 2.9, "effective_density_of_conduction_states_at_300_K_per_cm3": 1.3e+20, "conduction_bottom_at": "zone-boundary point k = (0.5, 0, 0.5)", "distance_to_the_next_conduction_band_of_its_spin_eV": 0.14, "distance_to_the_conduction_bottom_of_the_other_spin_eV": 0.76, "hole_mass_mₑ": 3.6, "hole_masses_by_direction_mₑ": {"along b": 1.6, "along c": 8.1, "along a": 14}, "hole_density_of_states_mass_mₑ": 4.1, "effective_density_of_valence_states_at_300_K_per_cm3": 2.1e+20, "valence_top_at": "near k = (0.2, 0, 0)", "distance_to_the_next_valence_band_of_its_spin_eV": 0.06, "distance_to_the_valence_top_of_the_other_spin_eV": 2.17}, "ground_state": {"method": "r²SCAN", "program": "dft", "energy_above_hull_meV_per_atom": 0, "magnetic_order": "ferromagnetic"}, "notes_on_the_results": {"notes": ["HSE06 puts the conduction bottom at Γ, so the electrons' masses may differ from these.", "HSE06 puts the valence top at Γ, so the holes' masses may differ from these.", "The gap of these bands, 0.26 eV, is well under HSE06's, 2.21, so their edges may be other states than the real ones, or have other shapes."], "on_the_method": {"known_error": "We have no test on magnets or on bands as narrow as its electrons' and holes', whose masses depend strongly on the functional, and whose real carriers often hop as small polarons."}}, "run_times": {"this_property": ["r²SCAN single point with band energies, 5 runs (22 atoms, 192 k-points, spin-polarised): from 97 s (bands at 38 k-points) to 4.3 min (bands at 320 k-points) on 16 vCPUs (Intel Xeon), summing to 14 min.", "BoltzTraP2, band interpolation and Boltzmann transport (22 atoms, 8 bands, 456 irreducible k-points): 5 s on 4 vCPUs (AMD EPYC).", "Together these used 3.9 vCPU-hours."]}}